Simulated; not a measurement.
{"formula": "NiPS", "space_group": "Pca2_1", "property": "electric field gradients and quadrupole couplings", "method": {"name": "r²SCAN", "program": "our DFT code", "known_error": "In our tests on 74 crystals, none a known magnet or with a U, 83 quadrupole couplings lay typically 10% from the measured ones, but small ones can be far off, and in four salts with nearly degenerate d orbitals Fe's Mössbauer splittings were mostly 1.6 to 3 times too large."}, "notes": ["The gradients are for atoms at rest. Vzz is the tensor's principal value of largest size. A coupling is the size of eQVzz/h, for the isotope's tabulated quadrupole moment Q (Stone, IAEA, INDC(NDS)-0833, 2021).", "The gradient at Ni is less sure than the known error says. In our repeats of gradients over 0.3 × 10²¹ V/m² that passed our other checks, our DFT code's and VASP's sizes differed by over a quarter at 17 of 48 sites of Ni and 12 of 44 of Ir, against 4% of all others.", "The gradients are those of the magnetic state, whose order, uneven filling of the orbitals or slight distortion can give a site a gradient or an asymmetry that the structure's symmetry forbids. Where it makes a site's atoms differ, the largest is given. An NQR line leaves out the hyperfine field of that order, which would split it.", "The remaining notes are on the crystal's structure and ground state.", "r²SCAN can give a metal moments that are too large, or that the real one lacks, and can choose the wrong order."], "caution": "Some of these results are doubtful; see the notes after them.", "structure": {"cell": {"a": 5.547, "b": 5.594, "c": 5.508}, "sites": [["Ni", "4a", 0.0037, 0.2429, 0], ["P", "4a", 0.1115, 0.1337, 0.3868], ["S", "4a", 0.1086, 0.6416, 0.1065]], "relaxed_in": "r²SCAN", "starting_structure": "a calculated one from the Alexandria database"}, "values": {"sites": {"Ni": {"Vzz_1e21_V_per_m2": -1.44, "asymmetry": 0.41, "isotope": "61Ni", "quadrupole_coupling_size_MHz": 5.63, "highest_NQR_line_MHz": 2.89}, "P": {"Vzz_1e21_V_per_m2": 6.75, "asymmetry": 0.23}, "S": {"Vzz_1e21_V_per_m2": 7.87, "asymmetry": 0.16, "Vzz_axis": "towards a neighbouring P", "isotope": "33S", "quadrupole_coupling_size_MHz": 13.2, "highest_NQR_line_MHz": 6.63}}}, "ground_state": {"method": "r²SCAN", "program": "our DFT code", "energy_above_hull_meV_per_atom": 28, "magnetic_order": "antiferromagnetic", "kind_of_order_is_decided_in_this_method": false}, "notes_on_the_results": {"notes": ["By Löwdin's projections, S's p orbital along the axis of Vzz holds 1.29 electrons, and the two across it 1.60 each on average. These counts move charge from anions to cations, so they compare only between sites with like neighbours, and to about 0.03 electron. In our tests such counts followed large changes of a gradient, but not always those of about 10%.", "At Ni and P, a coarser mesh of k-points may change the gradient by up to a quarter, or by 0.04 × 10²¹ V/m² where it is small.", "The remaining notes are on the crystal's structure and ground state.", "The crystal lies 28 meV per atom above another structure of this formula, one built by analogy with a form of PdPS, in space group Pbcn.", "The magnetic order is undecided, since the lowest states are too close to rank with confidence."]}, "run_times": {"this_property": ["Our DFT code, r²SCAN single point with electric field gradients, 2 runs (24 atoms, spin-polarised): 1.9 min (294 k-points) and 2.7 min (512 k-points) on 16 vCPUs (Intel Xeon).", "Our DFT code, r²SCAN single point (24 atoms, 294 k-points, spin-polarised): 2.8 min on 16 vCPUs (Intel Xeon).", "Together these used 2.0 vCPU-hours."]}}